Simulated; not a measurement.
{"material": "Y on BeTe(001)", "family": "semiconductors under one contact", "design": {"semiconductor": "BeTe", "face": "(001)", "contact": "Y"}, "name": "Y on BeTe(001)", "semiconductor": "BeTe", "semiconductor_face": "(001)", "contact": "Y", "contact_structure": "hcp", "contact_space_group": "P6_3/mmc", "spin": "none, so any magnetic order is left out", "terminating_element": null, "segregated_element": null, "method": "Periodic cells of alternating semiconductor and contact, each with two interfaces and its own orientation of the contact, which takes the strain. The learned potential PET-MAD chose each cell's endings and arrangement. Our DFT code then relaxed all but the semiconductor's middle in r²SCAN (PAW, 480 eV). A barrier joins r²SCAN's Fermi level to the bulk's HSE06 band edges through the electrostatic potential in that middle, with spin–orbit coupling in the valence edge. It and the interface energy are means of the cell's two interfaces. The interface energy is against the bulk semiconductor and the strained contact, whose strain energy is the learned potential's, at the chemical potentials given, which are in the middle of any range that is left free, and against the pure element for any added atoms. That with no reservoir has each cell at the potentials that favour it least, of those that the two crystals allow. A relaxation has settled once its forces are under 0.12 eV/Å and the next step promises under 0.03 eV, or once they are under 0.35 eV/Å and two steps have gained under 0.03 eV.", "check_against_measurements": {"summary": "The calculated electron barriers were compared with 84 published values, for cleanly laid metals and a few silicides on 16 semiconductors, and their difference between two semiconductors under one contact was 0.42 eV off (root mean square), or 0.38 eV without two partly finished cases. Diamond, SiC, GaN and ZnO were then set aside, as their barriers had been 0.6 to 1.2 eV off in separate checks of changing the contact, and on the other eleven it was 0.30 eV off, against 0.58 eV for predicting none, with barriers that were 0.16 eV too low on average, and nearly 0.4 eV on ZnS, ZnTe and CdTe. The difference between two contacts on one III–V crystal was worse than predicting none, and so was that between two nitrides or other such compounds on Si or Ge. On Ge, counting a later comparison, six of the seven contacts that were calculated under 0.35 eV measure 0.49 to 0.60. The ordered alloys, InAs, GaSb, AlSb, AlP, BP, BAs, BeTe, CdSe, the polar faces of CdS, compound contacts on any of these but Si and Ge, hole barriers, interface energies and the effect of changing the face are unchecked.", "properties": {"electron barrier": {"bar": "missed, with an error in a change of 0.42 eV, against a bar of 0.40 and 1.50 for predicting no change, once two partly finished cases are counted", "least_change_taken_as_resolved": "0.45 eV"}}, "failed": {"a barrier's change between two contacts on one III–V crystal": "an error in a change of 0.22 eV, against a bar of 0.40 and 0.17 for predicting no change", "a barrier's change between two nitrides or other such compounds on Si or Ge": "an error in a change of 0.36 eV, against a bar of 0.40 and 0.26 for predicting no change"}}, "notes": ["every interface is clean and at 0 K; the search lets the outer 3 to 4 Å of each crystal mix, which for a reactive metal can take up most or all of the contact, as that may be only 11 Å thick", "the search is short and can miss the lowest arrangement, and the barriers have no image lowering or band bending", "the k-mesh is shifted to leave out the zone's centre, so states at a band's very edge aren't sampled; a negative barrier means that the Fermi level lies in the band, and its size is rough", "VASP supplied the band edges' small steps from the k-mesh to the true extrema, and the spin–orbit shift"], "caution": "Some of these results are doubtful; see the notes after them.", "electron_barrier_eV": 0.91, "hole_barrier_eV": 1.5, "hse06_band_gap_eV": 2.41, "interface_energy_J_per_m2": -1.54, "interface_energy_with_no_reservoir_J_per_m2": -1.13, "values_are": "means over the cells", "cells_without_a_result": 0, "barrier_standard_error_eV": 0.14, "barrier_standard_error_is": "from the 0.14 eV by which such a contact's cells usually scatter", "chemical_potentials_against_the_elements_eV": {"Be": -0.47, "Te": -0.47, "Y": 0.0}, "cells": [{"contact_face": "(10-10)", "contact_strains_percent": [2.4, -0.6], "area_angstrom2": 64.1, "formula": "Be32Te39Y23", "electron_barrier_eV": 0.91, "hole_barrier_eV": 1.5, "interface_energy_J_per_m2": -1.54, "rough_electron_barriers_at_the_semiconductors_upper_and_lower_faces_from_the_field_in_its_middle_eV": [0.85, 0.96], "k_mesh": [6, 2, 1], "largest_force_eV_per_angstrom": 0.104, "relaxation_settled": true, "thickest_mixed_layer_angstrom": 4.0, "contact_atoms": 23, "contact_atoms_over_3.6_angstrom_from_the_semiconductors": 4, "structure_from_the_learned_potential": {"lattice_angstrom": [[4.002, 4.002, 0.0], [-8.005, 8.005, 0.0], [-1.306, 0.993, 37.269]], "species": ["Y", "Y", "Y", "Y", "Te", "Y", "Te", "Te", "Y", "Te", "Y", "Y", "Be", "Te", "Te", "Be", "Be", "Be", "Te", "Te", "Te", "Te", "Be", "Be", "Be", "Be", "Te", "Te", "Te", "Te", "Be", "Be", "Be", "Be", "Te", "Te", "Te", "Te", "Be", "Be", "Be", "Be", "Te", "Te", "Te", "Te", "Be", "Be", "Be", "Be", "Te", "Te", "Te", "Te", "Be", "Be", "Be", "Be", "Te", "Te", "Te", "Te", "Be", "Be", "Be", "Be", "Te", "Te", "Te", "Te", "Be", "Be", "Be", "Be", "Y", "Te", "Te", "Y", "Y", "Te", "Te", "Te", "Y", "Y", "Y", "Y", "Y", "Y", "Y", "Y", "Y", "Y", "Y", "Y"], "cartesian_positions_angstrom": [[-7.958, 8.299, -16.145], [-2.912, 2.818, -15.989], [-4.973, 5.536, -16.079], [0.879, 3.471, -14.863], [-2.21, 6.799, -15.187], [-4.589, 9.016, -14.926], [-6.503, 6.919, -13.838], [-1.259, 1.676, -13.61], [-2.176, 4.569, -13.046], [-5.925, 10.146, -12.203], [-1.605, 8.345, -12.558], [-7.795, 7.978, -11.129], [-3.946, 9.085, -11.346], [-3.861, 6.488, -11.256], [0.019, 6.031, -11.352], [-2.352, 9.836, -9.861], [-1.949, 6.07, -9.827], [1.517, 5.999, -9.5], [-6.083, 7.947, -8.589], [2.063, 3.918, -8.634], [-1.981, 4.048, -8.48], [-1.94, 7.998, -8.399], [-4.031, 7.997, -7.096], [3.987, 4.01, -7.079], [0.044, 3.98, -7.083], [-3.963, 4.033, -6.989], [0.01, 2.001, -5.682], [0.02, 5.987, -5.678], [-4.003, 6.029, -5.653], [-4.026, 9.997, -5.688], [-6.004, 6.004, -4.245], [2.001, 2.001, -4.245], [2.001, 6.004, -4.245], [-2.001, 6.004, -4.245], [-6.004, 8.005, -2.83], [2.001, 4.002, -2.83], [-2.001, 4.002, -2.83], [-2.001, 8.005, -2.83], [0.0, 8.005, -1.415], [-4.002, 8.005, -1.415], [0.0, 0.0, -1.415], [0.0, 4.002, -1.415], [-4.002, 6.004, 0.0], [-4.002, 10.006, 0.0], [0.0, 2.001, 0.0], [0.0, 6.004, 0.0], [2.001, 6.004, 1.415], [-2.001, 6.004, 1.415], [-2.001, 10.006, 1.415], [2.001, 2.001, 1.415], [-2.001, 4.002, 2.83], [-2.001, 8.005, 2.83], [-6.004, 8.005, 2.83], [2.001, 4.002, 2.83], [0.0, 0.0, 4.245], [0.0, 4.002, 4.245], [-4.002, 4.002, 4.245], [-4.002, 8.005, 4.245], [-0.013, 1.998, 5.678], [-0.014, 6.0, 5.683], [-3.988, 6.01, 5.702], [-3.983, 10.002, 5.648], [-6.012, 6.006, 7.055], [-5.967, 9.986, 7.02], [1.972, 5.981, 7.07], [-1.983, 6.015, 7.105], [-6.121, 8.031, 8.475], [-2.016, 8.057, 8.518], [-1.991, 3.972, 8.52], [1.936, 3.943, 8.534], [-0.055, 2.998, 9.613], [-4.145, 8.08, 9.828], [-0.148, 0.767, 9.845], [-3.99, 4.084, 9.894], [-5.963, 10.013, 11.148], [-3.85, 6.061, 11.29], [-0.075, 6.56, 11.831], [-2.466, 8.716, 11.826], [-1.473, 3.965, 11.836], [-3.712, 11.73, 12.138], [0.714, 3.274, 13.712], [-4.643, 8.612, 13.858], [0.005, 7.941, 14.78], [2.722, 5.249, 14.889], [-2.64, 10.645, 15.054], [-0.804, 4.619, 16.064], [-3.175, 7.221, 16.12], [-5.994, 9.996, 16.208], [1.26, 6.59, 18.057], [-1.237, 9.261, 17.986], [-3.936, 11.956, 18.137], [-2.118, 5.87, 19.332], [-4.552, 8.664, 19.116], [0.672, 3.299, 19.224]]}, "structure_relaxed_in_r2scan": {"lattice_angstrom": [[4.002, 4.002, 0.0], [-8.005, 8.005, 0.0], [-1.316, 0.96, 37.311]], "species": ["Y", "Y", "Y", "Y", "Te", "Y", "Te", "Te", "Y", "Te", "Y", "Y", "Be", "Te", "Te", "Be", "Be", "Be", "Te", "Te", "Te", "Te", "Be", "Be", "Be", "Be", "Te", "Te", "Te", "Te", "Be", "Be", "Be", "Be", "Te", "Te", "Te", "Te", "Be", "Be", "Be", "Be", "Te", "Te", "Te", "Te", "Be", "Be", "Be", "Be", "Te", "Te", "Te", "Te", "Be", "Be", "Be", "Be", "Te", "Te", "Te", "Te", "Be", "Be", "Be", "Be", "Te", "Te", "Te", "Te", "Be", "Be", "Be", "Be", "Y", "Te", "Te", "Y", "Y", "Te", "Te", "Te", "Y", "Y", "Y", "Y", "Y", "Y", "Y", "Y", "Y", "Y", "Y", "Y"], "cartesian_positions_angstrom": [[-7.905, 8.3, -16.137], [-2.859, 2.908, -16.0], [-4.993, 5.519, -16.096], [0.917, 3.495, -14.835], [-2.216, 6.772, -15.216], [-4.532, 9.004, -14.857], [-6.458, 6.924, -13.842], [-1.228, 1.694, -13.62], [-2.199, 4.564, -12.997], [-5.891, 10.167, -12.157], [-1.583, 8.336, -12.623], [-7.742, 7.971, -11.195], [-3.875, 9.096, -11.42], [-3.886, 6.494, -11.23], [-0.009, 5.993, -11.32], [-2.361, 9.846, -9.868], [-1.968, 6.054, -9.814], [1.554, 6.002, -9.544], [-6.104, 7.939, -8.545], [2.05, 3.926, -8.587], [-1.995, 4.04, -8.446], [-1.966, 7.995, -8.396], [-4.056, 7.995, -7.114], [3.974, 4.001, -7.085], [0.049, 3.983, -7.093], [-3.984, 4.027, -6.996], [0.01, 1.998, -5.663], [0.011, 5.988, -5.656], [-4.008, 6.029, -5.637], [-4.03, 9.995, -5.669], [-6.004, 6.004, -4.245], [2.001, 2.001, -4.245], [2.001, 6.004, -4.245], [-2.001, 6.004, -4.245], [-6.004, 8.005, -2.83], [2.001, 4.002, -2.83], [-2.001, 4.002, -2.83], [-2.001, 8.005, -2.83], [0.0, 8.005, -1.415], [-4.002, 8.005, -1.415], [0.0, 0.0, -1.415], [0.0, 4.002, -1.415], [-4.002, 6.004, 0.0], [-4.002, 10.006, 0.0], [0.0, 2.001, 0.0], [0.0, 6.004, 0.0], [2.001, 6.004, 1.415], [-2.001, 6.004, 1.415], [-2.001, 10.006, 1.415], [2.001, 2.001, 1.415], [-2.001, 4.002, 2.83], [-2.001, 8.005, 2.83], [-6.004, 8.005, 2.83], [2.001, 4.002, 2.83], [0.0, 0.0, 4.245], [0.0, 4.002, 4.245], [-4.002, 4.002, 4.245], [-4.002, 8.005, 4.245], [-0.011, 1.996, 5.676], [-0.011, 5.995, 5.649], [-3.984, 6.002, 5.666], [-3.995, 10.005, 5.622], [-6.007, 5.992, 7.029], [-5.963, 10.003, 7.039], [1.956, 5.969, 7.081], [-1.976, 5.989, 7.1], [-6.083, 8.01, 8.411], [-2.034, 8.041, 8.457], [-1.981, 3.941, 8.483], [1.945, 3.951, 8.542], [-0.08, 3.08, 9.761], [-4.141, 8.157, 9.779], [-0.083, 0.784, 9.751], [-3.992, 4.135, 9.808], [-6.042, 10.066, 11.204], [-3.922, 6.122, 11.177], [-0.057, 6.658, 11.728], [-2.526, 8.744, 11.866], [-1.5, 4.143, 11.983], [-3.744, 11.749, 12.099], [0.704, 3.341, 13.797], [-4.682, 8.617, 13.904], [-0.008, 7.895, 14.716], [2.764, 5.232, 14.94], [-2.651, 10.64, 15.093], [-0.802, 4.602, 16.185], [-3.132, 7.167, 16.09], [-5.973, 10.009, 16.281], [1.262, 6.554, 18.145], [-1.186, 9.217, 17.959], [-3.911, 11.94, 18.157], [-2.081, 5.908, 19.436], [-4.548, 8.609, 19.124], [0.725, 3.255, 19.311]]}}], "notes_on_the_results": {"notes": ["in cell 1 the two interfaces together are rich in the semiconductor's anions, as the search could choose among a face's endings and add atoms; a real contact with fewer to draw on could have another barrier", "in its cell the two crystals have mixed, so the interface isn't abrupt: the barrier there is that of the mixed layer found, and not of the contact's own crystal and face, and the interface energy includes the heat of that reaction, as far as this thin cell and short search let it go", "the search could add or remove atoms at the chemical potentials given, as if from a reservoir, and the interface energy includes what that gained; had the two crystals been their only source, with pure elements left over, the same cells would give −1.13 J/m², or less if those elements reacted in turn"]}, "run_times": ["structure search with the learned potential PET-MAD (94 atoms): 615 s on 16 vCPUs (AMD EPYC).", "r²SCAN relaxation in our DFT code (94 atoms): 67 s on 16 vCPUs (AMD EPYC).", "r²SCAN single point in our DFT code (94 atoms): 346 s on 16 vCPUs (AMD EPYC)."]}